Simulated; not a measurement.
{"series": "Core levels after adsorption of oxidants on amorphous Al₂O₃ with 7.2 OH per nm²", "what_changes": "the oxidant", "about": "These values are gathered from the members' own records, and the series may have further members that aren't given here. A pair of members is compared in the methods that have both. The methods disagree on it if two put it in opposite orders, each by more than any stated margin, and it's otherwise too close to tell if one is within that margin. Signs are counted likewise. A percentage is null where the mean size is within the margin. Agreement between methods doesn't show that they're right.", "quantities": [{"quantity": "O 1s binding energy from the clean face's vacuum level, in eV", "methods_and_checks": ["Plane-wave PAW DFT in VASP 6.6.1, as the difference of total energies with and without a core hole, corrected on a surface for the hole's periodic images. Each functional takes the same structure, which r²SCAN+rVV10 in our DFT code relaxed, mostly from a learned potential's proposal. Each element's binding energies are tied to one measured line, so the functionals' agreement on their size shows little, and it's their changes between members that test them. The runs have a frozen core, and on our test molecules r²SCAN's 2p shifts of Al, Si, P and S were on average 6 to 7% larger than all-electron PySCF's, by up to 0.6 eV, and some metals' were off by as large a share or more. A small shift whose initial- and final-state parts nearly cancel can be off by a larger one. A member with unlike atoms of an element gives the sort that its note names. Unless the quantity names an element, that atom can be of another element from one member to the next, as the one that binds comes first. Outside metals each face has its own zero, its vacuum level, so a change of binding energy between faces includes that of their potentials, and spectra wouldn't show it as it stands. Members can differ in their site and coverage, and their own records have the known errors."], "members": [{"member": "H2O", "note": "1s of O in H2O, bonded to 2 H, and to Al of the surface", "r²SCAN": 538.23, "HSE06": 538.2, "PBEsol": 538.08}, {"member": "H2O2", "note": "1s of O in H2O2 (which has no bond to the surface), bonded to H and O; its own record has a doubt. Its energy was slow to settle, probably as electrons drifted into a level that the hole pulls down, so every functional's value may include some or all of that transfer.", "r²SCAN": 538.59, "HSE06": 538.65, "PBEsol": 538.57}], "agreement": {"margin": 0.1, "all methods": {"on_each_member's_sign": {"agree": 2, "disagree": 0}, "on_each_pair's_order": {"agree": 1, "disagree": 0}}, "HSE06 against r²SCAN": {"on_each_member's_sign": {"agree": 2, "disagree": 0}, "on_each_pair's_order": {"agree": 1, "disagree": 0}, "mean_difference": 0.015, "mean_absolute_difference_as_percent_of_the_mean_size": 0.0, "mean_absolute_difference_in_changes_between_members_as_percent_of_their_mean_size": 25.0}, "PBEsol against r²SCAN": {"on_each_member's_sign": {"agree": 2, "disagree": 0}, "on_each_pair's_order": {"agree": 1, "disagree": 0}, "mean_difference": -0.085, "mean_absolute_difference_as_percent_of_the_mean_size": 0.0, "mean_absolute_difference_in_changes_between_members_as_percent_of_their_mean_size": 36.1}}}, {"quantity": "shift of the named atom's line from the free molecule's, in eV", "methods_and_checks": ["Plane-wave PAW DFT in VASP 6.6.1, as the difference of total energies with and without a core hole, corrected on a surface for the hole's periodic images. Each functional takes the same structure, which r²SCAN+rVV10 in our DFT code relaxed, mostly from a learned potential's proposal. Each element's binding energies are tied to one measured line, so the functionals' agreement on their size shows little, and it's their changes between members that test them. The runs have a frozen core, and on our test molecules r²SCAN's 2p shifts of Al, Si, P and S were on average 6 to 7% larger than all-electron PySCF's, by up to 0.6 eV, and some metals' were off by as large a share or more. A small shift whose initial- and final-state parts nearly cancel can be off by a larger one. A member with unlike atoms of an element gives the sort that its note names. Unless the quantity names an element, that atom can be of another element from one member to the next, as the one that binds comes first. Outside metals each face has its own zero, its vacuum level, so a change of binding energy between faces includes that of their potentials, and spectra wouldn't show it as it stands. Members can differ in their site and coverage, and their own records have the known errors."], "members": [{"member": "H2O", "note": "1s of O in H2O, bonded to 2 H, and to Al of the surface; counted from free H2O's O bonded to 2 H", "r²SCAN": -1.67, "HSE06": -1.7, "PBEsol": -1.82}, {"member": "H2O2", "note": "1s of O in H2O2 (which has no bond to the surface), bonded to H and O; counted from free H2O2's O bonded to H and O; its own record has a doubt. Its energy was slow to settle, probably as electrons drifted into a level that the hole pulls down, so every functional's value may include some or all of that transfer.", "r²SCAN": -2.28, "HSE06": -2.24, "PBEsol": -2.4}], "agreement": {"margin": 0.1, "all methods": {"on_each_member's_sign": {"agree": 2, "disagree": 0}, "on_each_pair's_order": {"agree": 1, "disagree": 0}}, "HSE06 against r²SCAN": {"on_each_member's_sign": {"agree": 2, "disagree": 0}, "on_each_pair's_order": {"agree": 1, "disagree": 0}, "mean_difference": 0.005, "mean_absolute_difference_as_percent_of_the_mean_size": 1.8, "mean_absolute_difference_in_changes_between_members_as_percent_of_their_mean_size": 11.5}, "PBEsol against r²SCAN": {"on_each_member's_sign": {"agree": 2, "disagree": 0}, "on_each_pair's_order": {"agree": 1, "disagree": 0}, "mean_difference": -0.135, "mean_absolute_difference_as_percent_of_the_mean_size": 6.8, "mean_absolute_difference_in_changes_between_members_as_percent_of_their_mean_size": 4.9}}}]}